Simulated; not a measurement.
{"formula": "BeSnAs2", "space_group": "I-42d", "property": "dielectric response", "method": {"name": "r²SCAN perturbation theory, at 0 K", "program": "dft", "known_error": "In our tests against measurements, in r²SCAN, electronic permittivities of main-group and closed-shell compounds were typically 4% too high (65 crystals), and static ones under 20 were 4% off (85, mostly measured at room temperature)."}, "notes": ["In our tests on crystals that have gaps under 1.5 eV and no Pb or Bi, the electronic permittivity was up to 40% off.", "The indices and the reflectance, at normal incidence, hold well below the gap and above the vibrations, and the polarisability is by Clausius and Mossotti's relation. A single permittivity is a mean over directions, and the single index and the reflectance follow from the mean electronic permittivity. The principal indices are listed lowest first, and the birefringence is their spread.", "Tensors have x along a and y in the plane of a and b, and a Born tensor is that of the atom at its site's listed position, with a row for each direction of the field.", "The listed frequencies are harmonic, at Γ and transverse, with each degenerate set given once. Stability away from Γ wasn't calculated.", "The static permittivity is for a cell that keeps its shape, so it leaves out any part from a piezoelectric strain.", "The values leave out spin–orbit coupling.", "The remaining notes are on the crystal's structure and ground state.", "With spin–orbit coupling a gap in r²SCAN is usually too narrow, so it needn't be nearer the real one than the gap without."], "values": {"static_permittivity": 13.3, "electronic_permittivity": 11.5, "ionic_permittivity": 1.82, "refractive_index": 3.39, "principal_refractive_indices": [3.311, 3.425, 3.425], "birefringence": 0.114, "reflectance_below_the_gap": 0.296, "electronic_polarisability_Å3_per_formula_unit": 16.5, "static_permittivity_tensor": [[13.3, 0, 0], [0, 13.3, 0], [0, 0, 13.2]], "electronic_permittivity_tensor": [[11.7, 0, 0], [0, 11.7, 0], [0, 0, 11.0]], "born_charges_e": [{"site": "Be", "mean": 1.19, "tensor": [[1.11, 0.45, 0], [-0.45, 1.11, 0], [0, 0, 1.34]]}, {"site": "Sn", "mean": 2.29, "tensor": [[2.24, -0.56, 0], [0.56, 2.24, 0], [0, 0, 2.39]]}, {"site": "As", "mean": -1.74, "tensor": [[-1.52, 0, 0], [0, -1.82, -0.29], [0, -0.5, -1.87]]}], "infrared_active_frequencies_cm-1": [84, 121, 138, 223, 229, 232, 445, 483, 512], "permittivity_that_each_adds": [0.01, 0.41, 0.33, 0.06, 0.34, 0.13, 0.06, 0.28, 0.19], "other_optical_frequencies_cm-1": [113, 186, 188, 211, 228, 517], "highest_polar_longitudinal_frequency_cm-1": 526}, "structure": {"cell": {"a": 5.613, "c": 11.293}, "sites": [["Be", "4a", 0, 0, 0], ["Sn", "4b", 0, 0, 0.5], ["As", "8d", 0.1974, 0.25, 0.125]], "relaxed_in": "r²SCAN", "starting_structure": "a calculated one from the Materials Project"}, "ground_state": {"method": "r²SCAN", "program": "dft", "energy_above_hull_meV_per_atom": 0, "magnetic_order": "none"}, "notes_on_the_results": {"notes": ["Of the 1.82 that the ions add to the mean permittivity, 0.41 comes from the vibration at 121 cm⁻¹ (kinetic energy 63% As and 30% Sn), 0.34 from that at 229 cm⁻¹ (59% As and 41% Sn) and 0.33 from that at 138 cm⁻¹ (81% As and 13% Sn). The polar vibrations' mean frequency, weighted by what each adds and taken over inverse squares, is 177 cm⁻¹.", "The lowest optical vibration's kinetic energy is 58% Sn and 41% As, and the highest one's 97% Be.", "The remaining notes are on the crystal's structure and ground state.", "At its size, the gap in r²SCAN is typically 20 to 40% too narrow, by our tests, and can be under half the real one."]}, "run_times": {"this_property": ["r²SCAN DFPT Γ-point phonons, permittivity and Born charges with their ground state (8 atoms, 147 k-points, 1,560-point k-mesh for the field's response in a reduced basis): 19 min on 16 vCPUs (AMD EPYC)."]}}